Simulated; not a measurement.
{"formula": "MgCN2", "space_group": "I-42d", "property": "Bader charges", "method": {"name": "r²SCAN, with Bader's analysis of the density", "program": "our DFT code", "known_error": "In our tests on over 100 crystals, our DFT code's and VASP's mean charges of an element differed by 0.01 e in the median, and by about 0.3 e at most, in perchlorates, where our DFT code's match a calculation with all the electrons."}, "notes": ["A Bader charge is not an oxidation state: in a salt it's usually smaller, and in an alloy it also counts how the atoms share the space.", "Our own script averages the atoms' charges, and gives any maximum of the density on a bond between two like atoms of a non-metal or metalloid to those atoms.", "The remaining notes are on the crystal's structure and ground state.", "The gap in r²SCAN is typically 20 to 30% too narrow, by our tests."], "values": {"mean_charges_e": {"Mg": 1.74, "C": 1.8, "N": -1.77}, "mean_basin_volumes_Å3": {"Mg": 5.5, "C": 7.0, "N": 21.2}}, "structure": {"cell": {"a": 8.897, "c": 5.576}, "sites": [["Mg", "8d", 0.0502, 0.25, 0.125], ["C", "8d", 0.5662, 0.25, 0.125], ["N", "16e", 0.0687, 0.6939, 0.4248]], "relaxed_in": "r²SCAN", "starting_structure": "a guess, made by putting other elements into another crystal's structure, and relaxing or resizing it with learned potentials"}, "ground_state": {"method": "r²SCAN", "program": "our DFT code", "energy_above_hull_meV_per_atom": 94, "magnetic_order": "none"}, "notes_on_the_results": {"notes": ["The remaining notes are on the crystal's structure and ground state.", "The crystal lies 94 meV per atom above another structure of this formula, one from the Materials Project in space group R-3m."]}, "run_times": {"this_property": ["Our DFT code, r²SCAN single point with Bader charges (16 atoms, 180 k-points): 19 s on 4 vCPUs (AMD EPYC)."]}}